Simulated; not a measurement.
{"formula": "K3O(NO2)", "space_group": "I4cm", "property": "orbital make-up of the electronic states", "method": {"name": "r²SCAN, with Löwdin's projections of the states", "program": "our DFT code", "known_error": "In our tests on 61 crystals, our DFT code and VASP agreed within 0.05 eV on a centre and 1 point on a share nine times in ten, but another choice of orbitals often changes a share by 10 to 60% of itself, and typically moves a centre by 0.1 eV, or by 0.3 for an early metal's d and 0.7 for a metal's p."}, "notes": ["Our DFT code projects the states on free atoms' orbitals, made orthogonal by Löwdin's method, and our own script averages over energy, so counts and shares are approximate.", "A shell's centre is the mean energy of the middle 80% of its filled states, over all its element's atoms, and its marks are the means around their 10% and 90% points. Its count includes its share of the bonds, so a formally empty shell has one too.", "What a shell has below the lowest energy that is counted, as in the 2s bands of N, O and F, is left out, so its count can be short.", "Energies are from the valence-band top, and states are counted down to −12 eV, or −17 for K 3p. A shell may have gaps between its marks, so its centre is a mean and needn't be a level. Weight in a distant band can pull a mark far out, and the centre too.", "The shares of the highest filled and the lowest empty state are means over any states that are degenerate with them. Those within 0.3 eV can differ, since a flatter band nearby can outweigh that state.", "The rest of the states lies in shells that aren't named, such as most elements' outer s, or in no orbital, as between the atoms. Most metals' empty p shells aren't projected on, so their neighbours' counts and shares take in part of that weight."], "caution": "The crystal's structure or ground state is in some doubt; see the notes after the results.", "values": {"filled_shells": {"K 3p": {"electrons_per_atom": 6.0, "centre_eV": -13.86, "lower_mark_eV": -14.3, "upper_mark_eV": -13.3}, "N 2p": {"electrons_per_atom": 2.5, "centre_eV": -8.45, "lower_mark_eV": -9.4, "upper_mark_eV": -3.0}, "O 2p": {"electrons_per_atom": 4.6, "centre_eV": -3.62, "lower_mark_eV": -9.3, "upper_mark_eV": -0.3}}, "shares_within_0.3_eV_of_the_valence_band_top_percent": {"O 2p": 92, "N 2p": 1, "the rest": 7}, "shares_within_0.3_eV_of_the_conduction_band_bottom_percent": {"O 2p": 49, "N 2p": 47, "the rest": 4}, "shares_of_the_highest_filled_state_percent": {"O 2p": 95, "the rest": 5}, "shares_of_the_lowest_empty_state_percent": {"N 2p": 49, "O 2p": 46, "the rest": 5}}, "structure": {"cell": {"a": 7.157, "c": 10.37}, "sites": [["K", "4a", 0, 0, 0], ["K", "8c", 0.1868, 0.6868, 0.2603], ["N", "4b", 0.5, 0, 0.0314], ["O", "4a", 0, 0, 0.2462], ["O", "8c", 0.1054, 0.6054, 0.9657]], "relaxed_in": "r²SCAN", "starting_structure": "a measured one from the Crystallography Open Database"}, "ground_state": {"method": "r²SCAN", "program": "our DFT code", "energy_above_hull_meV_per_atom": 22, "magnetic_order": "none"}, "notes_on_the_results": {"notes": ["The highest energy at which K 3p holds most of the states is −13.07 eV, with no empty range between that and the next filled states.", "The remaining notes are on the crystal's structure and ground state.", "In r²SCAN, a gap as narrow as this crystal's is often half the real one, or less."]}, "run_times": {"this_property": ["Our DFT code, r²SCAN single point with density of states (14 atoms, 6×6×6 k-mesh, 11×11×11 k-mesh for the density of states): 28 s on 16 vCPUs (AMD EPYC)."]}}